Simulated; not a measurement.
{"material": "amorphous Ge₁₃Se₅₂Te₃₅", "family": "infrared chalcogenide glasses", "design": {"base": "Se", "second": "Ge", "second_percent": 13, "third": "Te", "third_percent": 35, "fourth": null, "fourth_percent": 0}, "nominal_atomic_percent": {"Ge": 13.0, "Se": 52.0, "Te": 35.0}, "method": "A learned potential (a NEP) cooled 6 melts of about 100 atoms (starting temperature 1200 K) at 0.7 K/ps, under 0.3 GPa, and another, PET-MAD, annealed them. r²SCAN+rVV10 then relaxed each glass's atoms and volume at 0 K. The melts were cooled under a load, which was chosen to bring six trial glasses near their measured densities. So fast a quench leaves more disorder than a real glass has, and the composition may really crystallise or unmix. The cells were relaxed in r²SCAN+rVV10 at one k-point, without spin, first by VASP and then more tightly by our DFT code, which moved a cell's atoms by up to 2.00 Å. The density, the neighbours, the spectrum and HSE06's levels are our DFT code's, of the cells as it left them. The moduli, the formation energy and any dielectric constant are VASP's, of the cells as VASP had left them. A cell counts as relaxed if no force is over 0.15 eV/Å. A learned potential proposes how the ions follow a strain or a field, and directions in which it slides are pinned. That can leave one cell's modulus a fifth too high. The moduli are Voigt's averages, an upper bound. Neighbours are counted within 0.4 Å of the sum of their covalent radii but not across four-membered rings, and their means are over the atoms. The mean bond length averages each kind of bond's median. The formation energy is from the elements' crystals and molecules, whose runs had their own cutoff and k-meshes, with no correction. The electrons' responses are plain r²SCAN's. The spectrum is our DFT code's, of independent electrons on a 2×2×2 mesh, with the empty bands raised by HSE06's shift. Tauc's line is fitted where α is 100,000 to 400,000 per cm. The index is at 1550 nm, from that spectrum alone. The index leaves out the defects' absorption, below the Tauc gap or under 0.25 eV in r²SCAN. From that cut up to the foot of the range of Tauc's fit, or to 0.2 eV above the cut if that is higher, ε₂ is capped by a curve of Tauc's form, (1 − cut/E)², which is scaled to meet the spectrum there, so that ε₂ falls to zero with no step. That shape is a choice. The index's standard error holds the cut and the cap still. A nearly gapless cell's index can be a fifth from the others'. The gap between a cell's HSE06 levels is left out where its gap at Γ in r²SCAN+rVV10 is under 0.25 eV, as such a cell may have a lower state with spin. In plain r²SCAN the mean gap of the cells whose HSE06 gaps are given is 0.58 eV at Γ, but 0.52 eV on the spectrum's mesh, so a gap at Γ can overstate a cell's band gap.", "check_against_measurements": {"summary": "Against measurements on chalcogenide films and glasses, this method's mean error, and its root-mean-square error in a change, were: density 3% low and 4% (32 cases, and 1 with no value); Young's modulus 14% low and 20% (32 cases); index 7% high and 11% (18 cases); dielectric constant κ 4% high and 24% (8 cases, and 2 with no value); Tauc gap 22% low and 29% (27 cases). Over amorphous materials of all sorts, they were 1% high and 2% for 50 bond lengths, and 1% high and 13% for 53 coordination numbers. Between like materials the Tauc gap did no better than predicting no change. There were too few cases to judge dielectric constant κ. No formation energy or thermal conductivity was compared. The check didn't have the cap on the spectrum, or our DFT code's relaxation, spectra and levels, so the errors with those are untested.", "properties": {"density": {"bar": "met", "least_change_taken_as_resolved": "10%"}, "Young's modulus": {"bar": "missed, with an error in a change of 20%, against a bar of 13% and 44% for predicting no change", "least_change_taken_as_resolved": "22%"}, "refractive index": {"bar": "missed, with an error in a change of 11%, against a bar of 3.5% and 22% for predicting no change", "least_change_taken_as_resolved": "13%"}, "mean bond length": {"bar": "missed, with an error in a change of 2.7% among films, against a bar of 2% and 22% for predicting no change", "least_change_taken_as_resolved": "4%"}, "mean coordination number": {"bar": "missed, with an error in a change of 13% (15% among films), against a bar of 10% and 69% for predicting no change", "least_change_taken_as_resolved": "17%"}}, "failed": {"Tauc gap, between like materials": "an error in a change of 29%, against a bar of 9% and 24% for predicting no change"}}, "density_g_per_cm3": {"mean": 4.795, "standard_error": 0.028, "cells": 6}, "youngs_modulus_gpa": null, "refractive_index": {"mean": 3.178, "standard_error": 0.047, "cells": 6}, "static_dielectric_constant": {"mean": 18.052, "standard_error": 1.01, "cells": 2}, "tauc_gap_ev": {"mean": 0.978, "standard_error": 0.069, "cells": 6}, "mean_coordination": {"mean": 2.33, "standard_error": 0.012, "cells": 6}, "mean_bond_length_angstrom": {"mean": 2.512, "standard_error": 0.003, "cells": 6}, "formation_energy_ev_per_atom": {"mean": -0.018, "standard_error": 0.002, "cells": 6}, "reuss_lower_bound_on_youngs_modulus_gpa": null, "neighbours": {"Ge": {"Se": {"number": 3.782, "median_distance_angstrom": 2.38}, "Te": {"number": 0.218, "median_distance_angstrom": 2.599}}, "Se": {"Ge": {"number": 0.946, "median_distance_angstrom": 2.38}, "Se": {"number": 0.256, "median_distance_angstrom": 2.361}, "Te": {"number": 0.801, "median_distance_angstrom": 2.575}}, "Te": {"Ge": {"number": 0.081, "median_distance_angstrom": 2.599}, "Se": {"number": 1.19, "median_distance_angstrom": 2.575}, "Te": {"number": 0.924, "median_distance_angstrom": 2.8}}}, "spectrum": {"note": "Near and below the gap it includes the defect states that so fast a quench leaves. There one cell's transition can dominate, and so coarse a mesh can exaggerate it. Points that those lowest transitions dominate are left out.", "photon_energy_ev": [1.0, 1.5, 2.0, 2.5, 3.0, 3.5, 4.0], "epsilon_2": [1.233, 3.157, 6.55, 8.911, 10.523, 10.153, 8.425]}, "each_cells_hse06_gap_between_levels_at_gamma_ev": [1.418, null, 0.995, 0.596, 0.718, 0.755], "hse06_shift_of_the_spectrum_ev": 0.402, "each_cells_refractive_index": [3.055, 3.136, 3.147, 3.286, 3.087, 3.345], "notes_on_the_results": {"why_null": "Values of youngs_modulus_gpa and reuss_lower_bound_on_youngs_modulus_gpa that aren't known to be sound are left out.", "remarks": ["Cell 1 gave no response to a field. The electrons didn't reach self-consistency.", "Cell 2 gave no response to a field. As VASP had left it, its gap in r²SCAN is under 0.25 eV, which is too narrow for a finite field.", "HSE06's highest filled and lowest empty levels at Γ may be a defect's.", "HSE06's shift is how much further apart it puts the six levels on each side of the gap, on average, than r²SCAN does.", "Tauc's line is fitted to the cells' mean r²SCAN spectrum of independent electrons, raised by HSE06's shift, where α is 100,000 to 400,000 cm⁻¹.", "The cells that have a spectrum have a mean density of 4.795 g/cm³.", "The index depends on the place and the shape of its cut. With a linear ramp from 0.2 eV below the cut to 0.2 eV above it, in place of the cap, it would be 3.248."]}, "run_times": ["melt and quench on a learned NEP in LAMMPS, and an anneal on PET-MAD-S 1.6, 6 runs (100 atoms): 629 to 913 s each on 4 vCPUs (AMD EPYC, Intel Xeon).", "r²SCAN+rVV10 relaxation in our DFT code, 6 runs (100 atoms): 109 to 458 s each on 8 vCPUs (AMD EPYC).", "r²SCAN optical spectrum and HSE06 levels in our DFT code, 6 runs (100 atoms): 137 to 177 s each on 16 vCPUs (AMD EPYC)."]}